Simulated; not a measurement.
{"formula": "SrAcTcN4", "space_group": "P2_1/m", "property": "band gap under pressure", "method": {"name": "r²SCAN, from cells of slightly less and more volume with the shape and atoms relaxed, at 0 K", "program": "dft", "known_error": "In our tests of r²SCAN on nine mostly stiff crystals without moments, the gap's dE/d ln V was on average 1.0 eV from the measured one and its dE/dP 7 meV per GPa, though a soft crystal's error per GPa can be many times that."}, "notes": ["The slopes leave out spin–orbit coupling, which can change them.", "The remaining notes are on the crystal's structure and ground state.", "The gap in r²SCAN is typically 20 to 30% too narrow, by our tests."], "caution": "Some of these results are doubtful; see the notes after them.", "structure": {"cell": {"a": 6.101, "b": 5.793, "c": 7.428, "beta": 105.4}, "sites": [["Sr", "2e", 0.2298, 0.25, 0.4473], ["Ac", "2e", 0.2784, 0.25, 0.9611], ["Tc", "2e", 0.7309, 0.25, 0.7882], ["N", "2e", 0.8831, 0.25, 0.0321], ["N", "2e", 0.9399, 0.25, 0.6566], ["N", "4f", 0.4537, 0.5029, 0.254]], "relaxed_in": "r²SCAN", "starting_structure": "a calculated one from the Alexandria database"}, "values": {"gap_slope_with_pressure_meV_per_GPa": -68.5, "gap_slope_with_log_volume_eV": 2.8, "least_direct_gap_slope_with_log_volume_eV": null, "hydrostatic_bulk_modulus_GPa": 40.8}, "ground_state": {"method": "r²SCAN", "program": "dft", "energy_above_hull_meV_per_atom": 0, "band_gap_eV": 2.29, "band_gap_with_spin_orbit_eV": 2.28, "magnetic_order": "none"}, "notes_on_the_results": {"notes": ["With 2% less and more volume (steps of 0.02 in ln V), and the shape and atoms relaxed, the pressure changes by +0.89 and −0.74 GPa, which is a bulk modulus of 40.8 GPa. Each 1% of volume changes a by 0.05%, b by 0.19% and c by 0.48%, and the angles too.", "The r²SCAN gap changes by −54 meV when squeezed and by +58 meV when stretched, so dE/d ln V is 2.80 eV and dE/dP is −68.5 meV per GPa.", "The least direct gap changes by −33 meV when squeezed and by +22 meV when stretched. Those make no single slope. The squeezed side alone gives a dE/d ln V of 1.65 eV and the stretched side 1.09, and neither counts as a result."]}, "run_times": {"this_property": ["r²SCAN relaxation in a fixed cell, 9 runs (14 atoms, 160 k-points): from 27 s to 47 s (both of those: 5 steps) on 16 vCPUs (AMD EPYC), summing to 5.5 min.", "r²SCAN single point with band energies (14 atoms, 36 k-points, bands at 52 k-points): 15 s on 4 vCPUs (AMD EPYC).", "r²SCAN single point with band energies, 2 runs (14 atoms, 36 k-points, bands at 61 k-points): 6 s each on 16 vCPUs (AMD EPYC).", "Together these used 93 vCPU-minutes."]}}